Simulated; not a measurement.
{"formula": "SrPdAu2Ge", "space_group": "Imm2", "property": "band gap", "method": {"name": "HSE06, without phonons or spin–orbit coupling", "program": "dft", "known_error": "In our tests HSE06 closed several narrow gaps, of up to 0.3 eV, and an optical one of 0.75 eV. A zero can also be false where the real crystal has a lower symmetry."}, "structure": {"cell": {"a": 4.22, "b": 4.448, "c": 11.206}, "sites": [["Sr", "2a", 0, 0, 0], ["Pd", "2b", 0, 0.5, 0.2462], ["Au", "2a", 0, 0, 0.4047], ["Au", "2b", 0, 0.5, 0.7399], ["Ge", "2a", 0, 0, 0.6297]], "relaxed_in": "r²SCAN", "starting_structure": "a calculated one from the Alexandria database"}, "values": {"band_gap_eV": 0.0, "band_gap_with_spin_orbit_eV": null}, "ground_state": {"method": "r²SCAN", "program": "dft", "energy_above_hull_meV_per_atom": 62, "band_gap_eV": 0.0, "band_gap_with_spin_orbit_eV": 0.0, "magnetic_order": "none"}, "notes_on_the_results": {"notes": ["HSE06 with spin–orbit coupling wasn't run, since so plain a metal would have no gap with it either."]}, "run_times": {"this_property": ["HSE06 single point with band energies (5 atoms, 144 k-points, bands at 8 k-points): 49 s on 16 vCPUs (Intel Xeon)."]}}